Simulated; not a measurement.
{"formula": "Ti4Ta2Au3C3", "space_group": "C2/c", "property": "relaxed structure and formation energy", "method": {"name": "r²SCAN", "program": "our DFT code", "known_error": "On alloys and other crystals with few anions or none in our tests, it missed measured formation enthalpies by 0.05 eV per atom and volumes by 1.5% on average. Its competing phases and elements may have used any of our builds. Put on one zero, their energies agreed within 0.13 meV per atom in nine of ten, but about one magnetic run in fifty ended in another state."}, "notes": ["A learned potential took the relaxation's first steps, and DFT finished it. No distortion of lower symmetry was looked for, except any that an order of spins or orbitals brings, so the crystal may be unstable against one.", "The values with spin–orbit coupling rest on a further run, with no atom moved. All the others leave it out. In our tests on six compounds, our DFT code and VASP differed by 0.01 eV per atom on average in the coupling's effect on the formation energy.", "The hull is built from a list of measured and predicted phases of these elements, in the same method. Most of those were relaxed by a learned potential and then loosely by DFT, which in a few left the potential's cell as it was.", "In our tests the cohesive energies of 22 transition metals missed by 0.4 eV per atom on average, and a compound carries its elements' errors in proportion.", "The states at the Fermi level are averaged over about 0.1 eV.", "A label such as Ti1 counts that element's sites, in the structure's order.", "The formation energy is relative to ω-Ti (lower in r²SCAN than its usual form), bcc Ta, fcc Au and graphite.", "Our list of phases has no other structure of this formula, so none was compared."], "structure": {"cell": {"a": 9.268, "b": 5.353, "c": 14.022, "beta": 102.72}, "sites": [["Ti", "8f", 0.1117, 0.0811, 0.0853], ["Ti", "8f", 0.2205, 0.0845, 0.4147], ["Ta", "8f", 0.0554, 0.4156, 0.9132], ["Au", "4e", 0, 0.9232, 0.25], ["Au", "8f", 0.1693, 0.4141, 0.2491], ["C", "4c", 0.25, 0.25, 0], ["C", "8f", 0.0835, 0.2497, 0.5]], "relaxed_in": "r²SCAN", "before_relaxation": {"source": "a calculated one from the Open Quantum Materials Database", "space_group": "C2/c", "cell": {"a": 9.297, "b": 5.369, "c": 14.121, "beta": 102.66}, "sites": [["Ti", "8f", 0.1115, 0.0805, 0.0847], ["Ti", "8f", 0.2205, 0.085, 0.4154], ["Ta", "8f", 0.0558, 0.4154, 0.9135], ["Au", "4e", 0, 0.9242, 0.25], ["Au", "8f", 0.1702, 0.4127, 0.2494], ["C", "4c", 0.25, 0.25, 0], ["C", "8f", 0.0831, 0.2508, 0.5]]}}, "values": {"formation_energy_eV_per_atom": -0.681, "energy_above_hull_meV_per_atom": 51, "cohesive_energy_eV_per_atom": 6.33, "band_gap_eV": 0.0, "states_at_fermi_level_per_eV_per_atom": 0.42, "unenhanced_sommerfeld_coefficient_mJ_per_K2_per_mol_of_atoms": 0.99, "density_g_per_cm3": 11.55, "volume_Å3_per_atom": 14.14, "magnetic_order": "none", "formation_energy_with_spin_orbit_eV_per_atom": -0.697, "band_gap_with_spin_orbit_eV": 0.0, "states_at_fermi_level_with_spin_orbit_per_eV_per_atom": 0.38, "dimensions_of_bonding": 3, "is_polar": false, "nearest_neighbours_Å": {"Ti–C": 2.12, "Ta–C": 2.13, "Ti–Au": 2.86}, "neighbours": {"Ti1 and Ti2": "3 C at 2.12 to 2.14 Å, 3 Au at 2.86 to 2.87 Å, 5 Ti at 2.93 to 3.11 Å and 4 Ta at 2.96 to 3.11 Å", "Ta": "3 C (1 at 2.13 and 2 at 2.15 Å), 3 Au (1 at 2.87 and 2 at 2.88 Å), 8 Ti (2 at 2.96, 4 at 3.08 and 2 at 3.11 Å) and 1 Ta at 2.98 Å", "Au1 and Au2": "4 Ti at 2.86 to 2.87 Å, 2 Ta at 2.87 to 2.88 Å and 6 Au at 3.06 to 3.15 Å [anticuboctahedron]", "C1": "2 Ta at 2.13 Å and 4 Ti at 2.14 Å [CTa₂Ti₄ octahedron, angles 87 to 93°]", "C2": "4 Ti (2 at 2.12 and 2 at 2.14 Å) and 2 Ta at 2.15 Å [CTi₄Ta₂ octahedron, angles 87 to 93°]"}, "lowest_mixture_of_other_formulas": [{"formula": "TiTa2C2", "space_group": "R-3m", "share_of_atoms": 0.417, "formation_energy_eV_per_atom": -0.853, "structure_is_from": "our own calculations"}, {"formula": "TiAu2", "space_group": "Cmcm", "share_of_atoms": 0.346, "formation_energy_eV_per_atom": -0.489, "structure_is_from": "our own calculations"}, {"formula": "Ti6C5", "space_group": "C2/m", "share_of_atoms": 0.141, "formation_energy_eV_per_atom": -0.984, "structure_is_from": "Alexandria"}, {"formula": "Ti3AuC", "space_group": "Pm-3m", "share_of_atoms": 0.096, "formation_energy_eV_per_atom": -0.721, "structure_is_from": "Alexandria"}], "energy_above_that_mixture_meV_per_atom": 51}, "notes_on_the_results": {"notes": ["Through its 3 C, each Ti shares edges with 2 Ti and 1 Ta, and corners with 5 Ti (Ti–C–Ti 93 to 180°) and 4 Ta. Through its 3 C, Ta shares edges with 2 Ti and 1 Ta, and corners with 8 Ti and 1 Ta (Ta–C–Ta 180°). That count leaves out Au.", "No lower state came from starting with parallel or opposed spins."]}, "run_times": {"relaxation_and_ground_state": ["The learned potential PET-MAD, first guess at the structure, which DFT may not use (24 atoms): 16 s on 4 vCPUs (AMD EPYC).", "Our DFT code, r²SCAN single point, 13 runs: from 12 s (24 atoms, 98 k-points, light settings) to 65 s (24 atoms, 98 k-points, spin-polarised, light settings) on 16 vCPUs (Intel Xeon), summing to 7.0 min.", "Our DFT code, r²SCAN relaxation (24 atoms, 120 k-points, 5 steps): 34 s on 16 vCPUs (Intel Xeon).", "Our DFT code, r²SCAN single point with band energies (24 atoms, 144 k-points, bands at 164 k-points): 73 s on 16 vCPUs (Intel Xeon).", "Our DFT code, r²SCAN single point with density of states (24 atoms, 60 k-points, 480-point k-mesh for the density of states): 48 s on 16 vCPUs (Intel Xeon).", "Our DFT code, r²SCAN+SOC single point with density of states (24 atoms, 60 k-points, 480-point k-mesh for the density of states): 2.2 min on 16 vCPUs (Intel Xeon).", "Together these used 3.2 vCPU-hours."]}}